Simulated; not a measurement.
{"formula": "NdTeCl", "space_group": "P4/nmm", "property": "dielectric response", "method": {"name": "r²SCAN perturbation theory for the field, and r²SCAN+rVV10 finite displacements for the vibrations, at 0 K", "program": "our DFT code", "known_error": "In our tests against measurements, in r²SCAN, electronic permittivities of main-group and closed-shell compounds were typically 4% too high (65 crystals), and static ones under 20 were 4% off (85, mostly measured at room temperature), but no tested crystal had 4f in the core without being an oxide."}, "notes": ["In our tests on crystals that have gaps under 1.5 eV and no Pb or Bi, the electronic permittivity was up to 40% off.", "The indices and the reflectance, at normal incidence, hold well below the gap and above the vibrations, and the polarisability is by Clausius and Mossotti's relation. A single permittivity is a mean over directions, and the single index and the reflectance follow from the mean electronic permittivity. The principal indices are listed lowest first, and the birefringence is their spread.", "Tensors have x along a and y in the plane of a and b, and a Born tensor is that of the atom at its site's listed position, with a row for each direction of the field.", "The listed frequencies are harmonic, at Γ and transverse, with each degenerate set given once. Stability away from Γ wasn't calculated.", "The values leave out spin–orbit coupling.", "The remaining notes are on the crystal's structure and ground state.", "Nd is calculated as trivalent, with its 4f electrons held in the core, so their moment and levels are left out. Its PAW file is pslibrary's, regenerated with an added f projector that was set by agreement with VASP.", "With spin–orbit coupling a gap in r²SCAN+rVV10 is usually too narrow, so it needn't be nearer the real one than the gap without.", "The ground state's values with spin–orbit coupling are our DFT code's without it, plus the changes that VASP finds in r²SCAN, since our DFT code can't add it with our PAW files that hold 4f electrons in the core."], "caution": "Some of these results are doubtful; see the notes after them.", "values": {"static_permittivity": 16.4, "electronic_permittivity": 8.2, "ionic_permittivity": 8.17, "refractive_index": 2.86, "principal_refractive_indices": [2.66, 2.96, 2.96], "birefringence": 0.301, "reflectance_below_the_gap": 0.233, "electronic_polarisability_Å3_per_formula_unit": 13.7, "static_permittivity_tensor": [[18.1, 0, 0], [0, 18.1, 0], [0, 0, 13.0]], "electronic_permittivity_tensor": [[8.76, 0, 0], [0, 8.76, 0], [0, 0, 7.08]], "born_charges_e": [{"site": "Nd", "mean": 4.07, "tensor": [[4.18, 0, 0], [0, 4.18, 0], [0, 0, 3.84]]}, {"site": "Te", "mean": -2.39, "tensor": [[-2.85, 0, 0], [0, -2.85, 0], [0, 0, -1.45]]}, {"site": "Cl", "mean": -1.68, "tensor": [[-1.33, 0, 0], [0, -1.33, 0], [0, 0, -2.39]]}], "infrared_active_frequencies_cm-1": [99, 135, 149, 209], "permittivity_that_each_adds": [3.43, 1.17, 2.76, 0.81], "other_optical_frequencies_cm-1": [67, 114, 120, 143, 159, 259], "highest_polar_longitudinal_frequency_cm-1": 249}, "structure": {"origin_choice": 2, "cell": {"a": 4.453, "c": 8.188}, "sites": [["Nd", "2c", 0.25, 0.25, 0.2393], ["Te", "2c", 0.25, 0.25, 0.6357], ["Cl", "2a", 0.75, 0.25, 0]], "relaxed_in": "r²SCAN+rVV10", "starting_structure": "a calculated one from the Materials Project"}, "ground_state": {"method": "r²SCAN+rVV10", "program": "our DFT code", "energy_above_hull_meV_per_atom": 0, "magnetic_order_without_4f_moments": "none"}, "notes_on_the_results": {"notes": ["The least direct gap is only 0.72 eV in r²SCAN+rVV10, whose gaps are usually too narrow, so the electronic permittivity and the figures that grow with it may be too large. In our tests r²SCAN's ε∞ was 7% above measurement in GaAs, but 29% in Cu₂O, whose band edge has d states.", "Of the 8.17 that the ions add to the mean permittivity, 3.43 comes from the vibration at 99 cm⁻¹ (kinetic energy 58% Te, 27% Nd and 15% Cl), 2.76 from that at 149 cm⁻¹ (73% Cl and 26% Nd) and 1.17 from that at 135 cm⁻¹ (52% Te and 48% Nd). The polar vibrations' mean frequency, weighted by what each adds and taken over inverse squares, is 121 cm⁻¹.", "The lowest optical vibration's kinetic energy is 69% Nd and 30% Te, and the highest one's 99% Cl.", "The structure's symmetry forbids piezoelectricity.", "The remaining notes are on the crystal's structure and ground state.", "The ground state's band edges weren't searched for again with spin–orbit coupling, so its gap with that may be too wide.", "At its size, the gap in r²SCAN+rVV10 is typically 20 to 40% too narrow, by our tests, and can be under half the real one."]}, "run_times": {"this_property": ["Our DFT code, r²SCAN+rVV10 finite-difference Γ-point phonons with their ground state (6 atoms, 216 k-points): 67 s on 16 vCPUs (AMD EPYC).", "Our DFT code, r²SCAN DFPT permittivity and Born charges with their ground state (6 atoms, 216 k-points, 288-point k-mesh for the field's response in a reduced basis, 1,440-point k-mesh for the sum of the electric susceptibility): 92 s on 16 vCPUs (AMD EPYC).", "Together these used 42 vCPU-minutes."]}}